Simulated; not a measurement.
{"formula": "Na5Li3Br8", "space_group": "R-3m", "property": "orbital make-up of the electronic states", "method": {"name": "r²SCAN, with Löwdin's projections of the states", "program": "our DFT code", "known_error": "In our tests on 61 crystals, our DFT code and VASP agreed within 0.05 eV on a centre and 1 point on a share nine times in ten, but another choice of orbitals often changes a share by 10 to 60% of itself, and typically moves a centre by 0.1 eV, or by 0.3 for an early metal's d and 0.7 for a metal's p."}, "notes": ["Our DFT code projects the states on free atoms' orbitals, made orthogonal by Löwdin's method, and our own script averages over energy, so counts and shares are approximate.", "A shell's centre is the mean energy of the middle 80% of its filled states, over all its element's atoms, and its marks are the means around their 10% and 90% points. Its count includes its share of the bonds, so a formally empty shell has one too.", "Energies are from the valence-band top, and states are counted down to −17 eV. A shell may have gaps between its marks, so its centre is a mean and needn't be a level. Weight in a distant band can pull a mark far out, and the centre too.", "The shares of the highest filled and the lowest empty state are means over any states that are degenerate with them. Those within 0.3 eV can differ, since a flatter band nearby can outweigh that state.", "These states are calculated without spin–orbit coupling, which would split Br 4p.", "The remaining notes are on the crystal's structure and ground state.", "The gap of a halide in r²SCAN is typically 25 to 35% too narrow, by our tests."], "caution": "Some of these results are doubtful; see the notes after them.", "structure": {"cell": {"a": 8.166, "c": 20.096}, "sites": [["Na", "3a", 0, 0, 0], ["Na", "3b", 0, 0, 0.5], ["Na", "9d", 0.5, 0, 0.5], ["Li", "9e", 0.5, 0, 0], ["Br", "6c", 0, 0, 0.2559], ["Br", "18h", 0.1624, 0.8376, 0.5876]], "relaxed_in": "r²SCAN", "starting_structure": "a calculated one from the Alexandria database"}, "values": {"filled_shells": {"Br 4p": {"electrons_per_atom": 5.7, "centre_eV": -0.99, "lower_mark_eV": -2.0, "upper_mark_eV": -0.3}}, "shares_within_0.3_eV_of_the_valence_band_top_percent": {"Br 4p": 99, "the rest": 1}, "shares_within_0.3_eV_of_the_conduction_band_bottom_percent": {"Br 4p": 3, "the rest": 97}, "shares_of_the_highest_filled_state_percent": {"Br 4p": 100}, "shares_of_the_lowest_empty_state_percent": {"the rest": 100}}, "ground_state": {"method": "r²SCAN", "program": "our DFT code", "energy_above_hull_meV_per_atom": 15, "magnetic_order": "none"}, "notes_on_the_results": {"notes": ["The rest of the states lies in shells that aren't named, such as most elements' outer s, or in no orbital, as between the atoms. At the conduction-band bottom it is so large that the named shells are a poor description. Most metals' empty p shells aren't projected on, so their neighbours' counts and shares take in part of that weight."]}, "run_times": {"this_property": ["Our DFT code, r²SCAN single point with density of states (16 atoms, 4×4×4 k-mesh, 9×9×9 k-mesh for the density of states): 26 s on 16 vCPUs (Intel Xeon)."]}}